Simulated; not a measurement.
{"formula": "BaMg2In", "space_group": "P4/nmm", "property": "plasma frequency and Fermi velocity", "method": {"name": "r²SCAN", "program": "The DFT code and BoltzTraP2 26.3.1", "known_error": "In our tests on 28 metals, its plasma frequencies missed the measured ones by 13% in the median and were mostly too high, most of all in the magnets Fe and FeSn, at 1.7 and 2.6 times the measured."}, "notes": ["BoltzTraP2 interpolated the bands from 216 irreducible k-points. The sums over the Fermi surface are at 300 K, without spin–orbit coupling. The plasma frequency is Drude's, unscreened. All electrons are taken to have one mean free path λ, which isn't calculated. Correlations that make electrons heavier are left out."], "structure": {"origin_choice": 2, "cell": {"a": 4.807, "c": 11.394}, "sites": [["Ba", "2c", 0.25, 0.25, 0.2582], ["Mg", "2a", 0.75, 0.25, 0], ["Mg", "2c", 0.25, 0.25, 0.5778], ["In", "2c", 0.25, 0.25, 0.846]], "relaxed_in": "r²SCAN", "starting_structure": "a calculated one from the Alexandria database"}, "values": {"plasma_frequency_eV": 3.22, "rms_fermi_velocity_1e5_m_per_s": 4.8, "resistivity_times_mean_free_path_1e-16_ohm_m2": 24.4, "lowest_plasma_frequency_eV": 2.11, "highest_plasma_frequency_eV": 3.65, "resistivity_times_mean_free_path_along_best_axis_1e-16_ohm_m2": 19.2, "resistivity_times_mean_free_path_along_worst_axis_1e-16_ohm_m2": 52.7}, "ground_state": {"method": "r²SCAN", "program": "dft", "energy_above_hull_meV_per_atom": 94, "magnetic_order": "none"}, "notes_on_the_results": {"notes": ["The plasma frequency is 3.65 eV in the ab plane and 2.11 along c, with a root mean square of 3.22. On their own k-mesh, these sums have 0.57 states per eV and atom at the Fermi level.", "The resistivity times λ is 19.2 × 10⁻¹⁶ Ω m² in the ab plane and 52.7 along c, with a harmonic mean of 24.4.", "The remaining notes are on the crystal's structure and ground state.", "Another structure of this formula, one from Alexandria in space group Cmcm, lies 36 meV per atom below the crystal."]}, "run_times": {"this_property": ["r²SCAN single point with band energies (8 atoms, 192 k-points, bands at 40 k-points): 22 s on 4 vCPUs (Intel Xeon).", "r²SCAN single point with band energies, 4 runs (8 atoms, 192 k-points): from 10 s (bands at 90 k-points) to 18 s (bands at 320 k-points) on 16 vCPUs (Intel Xeon), summing to 52 s.", "BoltzTraP2, band interpolation and Boltzmann transport, 3 runs (8 atoms, 8 bands): from 2 s (40 irreducible k-points) to 4 s (216 irreducible k-points) on 4 vCPUs (AMD EPYC), summing to 8 s.", "Together these used 16 vCPU-minutes."]}}